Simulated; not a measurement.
{"step": "Ru(cymene)(chd)* → Ru(cymene)* + chd*", "covered_by": "O*, 10 in the cell, or 5.9 a nm²", "abbreviations": {"cymene": "p-cymene, C10H14", "chd": "1,3-cyclohexadiene, C6H8"}, "face": "Ru(10-15)", "about": "Part of a network of reactions for the thermal atomic layer deposition of Ru on itself. The slab was cut from the crystal at rev-vdW-DF2's lattice (a = 2.711, c = 4.276 Å), and is 7.2 Å thick, with its lowest 50% of atoms held. It has narrow (0001) terraces, between steps of both close-packed sorts. In rev-vdW-DF2's tests of this slab with Cl, CO and an adatom, a finer k-mesh than the energies' moved an energy of adsorption by up to 0.01 eV (0.6%), a wider cell (where the site was the same) by 0.01 eV (0.6%), and more held layers by 0.13 eV (7.0%), where the percentages are of those energies' mean size.", "method": "Plane-wave PAW DFT in our DFT code. rev-vdW-DF2 made the structures and vibrations, from starts that learned potentials proposed, and r²SCAN+rVV10, optB88-vdW and RPBE are single points on those structures. optB88-vdW is close kin to rev-vdW-DF2, so their agreement shows little. RPBE has no dispersion, so it binds large fragments too weakly, to the slab and to each other. A star marks what is adsorbed. Energies are electronic, with no zero-point energy unless they say so. PET-MAD ran with D3 dispersion. The slab is Ru100, with its lowest 50 atoms held, in a cell of 1.69 nm² by 25 Å, with a dipole correction. Its k-mesh is 2×2 shifted for structures and 2×2 shifted for energies, which are extrapolated from a Gaussian smearing of 0.2 eV. Each energy had a search for lower electronic states. rev-vdW-DF2's also tested for a magnet, and the other methods have spin only where it found one. In a bond or a structure the slab's atoms are marked (s) and the layer's (l), and z is from the slab's highest atom under the layer alone. Atoms count as bonded within 1.22 times the sum of their covalent radii plus 0.1 Å, and hollows of different stacking aren't told apart. Wavenumbers are with the slab held still, so by the reduced mass the stretch of a bond to one of its atoms is too low, by up to about half where that atom is much the lighter. The layer is held still too, so the stretch of a heavy atom's bond to one of its light atoms can be several times too low. The layer's copies are spectators, and whatever the equation names is added to them. Every structure has that same count, which stay whole on the slab but are arranged anew, and its energy is taken against the layer alone, as its own search arranged it, which needn't be the lowest way. What is added can squeeze the spectators into the rest of a small cell, which can cost more than on a wide face at this coverage. Only a metal atom that is added, bare or in a complex, may bond to spectators, and not if one of its ligands is their like. Any other bond to one counts as another species, and so as another step. Whether such a layer would form, or last at a process's temperature, isn't tested here. Each reactant and product is at its lowest found, in a cell of its own with the whole layer. But Ru(cymene)(chd)* was sought by landing the free molecule, so a lower form may lie behind a barrier. A path may pass through such a form, and the values still count from the given one.", "the_layer_alone_in_rev-vdW-DF2": {"copies_by_their_bonds": {"O to 3 Ru": 8, "O to 2 Ru": 2}}, "search": "The learned potential PET-MAD began 32 scans, tried tops in 80 further arrangements of the spectators, and refined the lowest. Another search began from a low pose of Ru(cymene)(chd)* that DFT had relaxed. DFT tried only the lowest few paths, and a lower one may exist. Moves between sites, of the spectators too, are taken to be faster than the step.", "known_errors": ["Against 15 barriers of small molecules on Ru, Rh, Ir and NiAl, derived from measurements (three are those of functionals that match molecular beams, one of them RPBE), the mean absolute error was 0.41 eV (46% of the mean size) in rev-vdW-DF2, 0.50 (55%) in r²SCAN+rVV10, 0.35 (39%) in optB88-vdW and 0.16 (18%) in RPBE. On average rev-vdW-DF2 put the 7 from the gas 0.56 eV (77%) too low, the 5 splittings on the surface 0.29 eV (31%) too low and the 3 recombinations 0.28 eV (22%) too high. In rev-vdW-DF2, 29 differences between them of over 0.2 eV (0.87 on average) were 58% off, and 86% had the right sign. So rev-vdW-DF2 missed our pass mark (0.2 eV and 25%, with differences under 50% off and 85% right in sign). RPBE met it. Trends between faces are barely tested. No measured case had a halogen, a precursor or a large ligand, or was on Mo or a silicide.", "In all 26 whole reactions that were checked against tabulated enthalpies (of metal halides, carbonyls and RuO₄), all four methods put the way from the gaseous precursor to the film too far uphill, by a mean 1.6 to 1.9 eV a molecule (47% to 57% of the mean size). Their spread doesn't show this error, and how it's shared among the steps is unknown.", "That check is of clean faces. Among spectators only two values were checked, water's binding among O on Ru and CO's barrier to burning among O on Rh (with 0.44 of a layer, against the measured 0.5), and the mean absolute error was 0.18 eV (20% of the mean size) in rev-vdW-DF2, 0.33 (37%) in r²SCAN+rVV10, 0.18 (21%) in optB88-vdW and 0.27 (30%) in RPBE. These are too few for a pass.", "A lower arrangement may exist. A fragment that is no step's reactant has seldom had such a start.", "Of 161 random states and tops on covered faces, a search twice as long from another seed found one lower by over 0.1 eV for 29 (18%), by 1.12 eV at most, and only a higher one for 25. It found one for 1 of the 2 that had none.", "In 14 random cases with no spin in the narrower cells, VASP's r²SCAN+rVV10 gave the saddles' heights over their two ends within 0.008 eV of this program's on average (1.0% of their mean size), and 0.04 eV at worst."], "outcome": "The top is a saddle that was converged on DFT's forces, with a negative curvature along its mode. DFT relaxations from its two sides gave the structures before and after it. Those could stop at 0.05 eV/Å, so either may be a shelf and no true minimum.", "top_above_the_reactants_eV": {"covered": {"rev-vdW-DF2": 0.69, "r²SCAN+rVV10": 0.72, "optB88-vdW": 0.53, "RPBE": 0.1, "range": "0.62 eV, 122% of their mean size (0.19 eV without RPBE)"}, "clean": {"rev-vdW-DF2": 0.48, "r²SCAN+rVV10": 0.54, "optB88-vdW": 0.39, "RPBE": 0.23}}, "top_above_the_free_molecule_eV": {"covered": {"rev-vdW-DF2": -2.52, "r²SCAN+rVV10": -3.04, "optB88-vdW": -2.69, "RPBE": 0.94, "range": "3.98 eV, 173% of their mean size (0.52 eV without RPBE)", "signs": "differ, but only by RPBE's"}, "clean": {"rev-vdW-DF2": -5.18, "r²SCAN+rVV10": -5.86, "optB88-vdW": -5.12, "RPBE": -1.82}}, "rise_of_the_top_from_the_clean_face_eV": {"rev-vdW-DF2": 2.66, "r²SCAN+rVV10": 2.83, "optB88-vdW": 2.42, "RPBE": 2.76, "range": "0.41 eV, 15% of their mean size (0.41 eV without RPBE)", "signs": "agree"}, "entrance": "PET-MAD pressed the molecule through the layer onto the slab and lifted it off in several ways, and DFT relaxed only the highest point of the lowest one or two, with the height of its centre held and springs that keep its bonds from stretching far, which can raise it. A point whose layer then moved by over 0.8 Å is passed over, so the easiest way in may be lower. It lay 3.0 Å from the slab, and at -0.90 eV against the free molecule in rev-vdW-DF2. So no clear barrier over the gas was seen, but the potential may hide one further in.", "rates": {"about": "By transition-state theory, at kT/h over the highest in free energy of the top and the two sides, with no tunnelling, diffusion or count of equivalent paths. Where two fragments meet, a constant is per site, and is to be multiplied by both coverages. The adsorbate's atoms vibrate harmonically on a rigid slab, with imaginary modes and those under 50 cm⁻¹ raised to that, which understates the entropy of what is loosely bound. They leave out the layer's own vibrations and the entropy of its arrangements. The products apart have no energy here, so no rise to them is counted.", "°C": [200, 300, 400], "forward": {"rev-vdW-DF2_zero_point_change_to_the_top_eV": 0.03, "rev-vdW-DF2_prefactor_over_the_top_at_300_°C_per_s": "2.9e+13", "log10_rate_constant_per_s": {"rev-vdW-DF2": [5.8, 7.2, 8.1], "r²SCAN+rVV10": [5.5, 6.9, 7.9], "optB88-vdW": [7.5, 8.6, 9.3], "RPBE": [12.1, 12.4, 12.6], "range": [6.6, 5.5, 4.7], "range_without_RPBE": [2.0, 1.7, 1.4]}}, "from_the_gas": {"about": "Of an ideal gas that is trapped at every collision, and then either leaves or takes this step, on 15 sites a nm². It assumes a free way to where the path begins, which may be a ready hole in the layer, so the real chance may be orders of magnitude lower.", "collisions_per_site_and_s_at_10_Pa": [4500.0, 4100.0, 3800.0], "log10_chance_per_collision_if_the_way_in_is_free": {"rev-vdW-DF2": [0.0, 0.0, 0.0], "r²SCAN+rVV10": [0.0, 0.0, 0.0], "optB88-vdW": [0.0, 0.0, 0.0], "RPBE": [-16.8, -15.0, -13.7], "range": [16.8, 15.0, 13.7], "range_without_RPBE": [0.0, 0.0, 0.0]}}}, "in_rev-vdW-DF2": {"apart": {"Ru(cymene)(chd)*": "Ru to 5 Ru; C to 1 Ru (×8); C to 2 Ru"}, "along_the_path": {"before": {"eV_against_the_top_on_the_structures_mesh": -0.36, "parting_Ru1–C38_Å": 2.14, "bonded": "Ru to 5 Ru; C to 1 Ru (×7)"}, "top": {"eV_against_the_top_on_the_structures_mesh": 0.0, "parting_Ru1–C38_Å": 2.91, "bonded": "Ru to 5 Ru; C to 1 Ru (×6)"}, "after": {"eV_against_the_top_on_the_structures_mesh": -0.07, "parting_Ru1–C38_Å": 3.82, "bonded": "Ru to 5 Ru; C to 1 Ru (×6)"}}, "at_the_top": {"bonds_to_the_slab_Å": {"Ru1–Ru(s)": [2.56, 2.58, 2.58, 2.74, 2.75], "C6–Ru(s)": [2.24], "C7–Ru(s)": [2.36], "C9–Ru(s)": [2.26], "C11–Ru(s)": [2.27], "C28–Ru(s)": [2.22], "C30–Ru(s)": [2.19]}, "own_bonds_Å": {"C2–C6": 1.5, "C6–C7": 1.43, "C7–C9": 1.46, "C9–C11": 1.43, "C11–C12": 1.52, "C12–C14": 1.53, "C12–C18": 1.54, "Ru1–C22": 2.24, "C11–C22": 1.45, "Ru1–C24": 2.33, "C6–C24": 1.44, "C22–C24": 1.43, "C26–C28": 1.46, "C28–C30": 1.45, "C30–C32": 1.52, "C32–C35": 1.53, "C26–C38": 1.37, "C35–C38": 1.5}, "bader_charge_e": -0.12, "bader_charges_e": {"Ru1": 0.15, "C2": 0.03, "C6": -0.07, "C7": -0.11, "C9": -0.11, "C11": -0.08, "C12": 0.08, "C14": 0.01, "C18": 0.02, "C22": -0.12, "C24": -0.11, "C26": -0.04, "C28": -0.17, "C30": -0.14, "C32": 0.05, "C35": 0.03, "C38": -0.09}, "work_function_eV": {"the_layer_alone": 5.87, "with_it": 4.49}, "wavenumbers_cm-1": "56i 53 70 79 88 96 104 115 121 124 142 163 187 189 203 204 237 258 264 270 272 293 317 338 351 368 395 418 439 487 510 532 534 536 576 642 673 678 700 753 759 814 832 839 848 854 885 895 902 909 915 936 939 944 980 983 999 1007 1013 1044 1047 1082 1106 1112 1121 1129 1147 1159 1174 1210 1245 1258 1288 1300 1304 1321 1327 1344 1350 1352 1362 1367 1371 1379 1389 1401 1420 1423 1428 1428 1443 1445 1449 1462 1522 2664 2800 2875 2911 2921 2937 2957 2965 2989 3002 3005 3012 3013 3018 3019 3026 3032 3045 3051 3079 3095 3129", "to_the_nearest_spectators_Å": ["H17–O(l) 2.26", "H34–O(l) 2.31", "H4–O(l) 2.44"], "structure_Å": "Ru1 0.00 0.00 0.54; C2 3.84 -1.02 2.72; H3 4.84 -1.04 2.28; H4 3.43 -2.04 2.71; H5 3.95 -0.71 3.78; C6 2.94 -0.03 2.04; C7 3.47 1.21 1.56; H8 4.56 1.32 1.57; C9 2.67 2.42 1.60; H10 3.22 3.37 1.64; C11 1.32 2.41 2.07; C12 0.78 3.65 2.76; H13 1.29 4.52 2.31; C14 -0.73 3.85 2.60; H15 -1.04 4.82 3.00; H16 -1.31 3.06 3.10; H17 -1.06 3.80 1.54; C18 1.16 3.59 4.25; H19 0.85 4.52 4.75; H20 0.67 2.75 4.75; H21 2.25 3.48 4.38; C22 0.73 1.11 2.35; H23 -0.20 1.12 2.92; C24 1.52 -0.07 2.31; H25 1.17 -0.97 2.82; C26 -2.67 -1.33 2.41; H27 -3.14 -0.37 2.61; C28 -3.53 -2.44 2.01; H29 -4.61 -2.30 2.16; C30 -3.00 -3.78 2.09; H31 -3.75 -4.57 2.26; C32 -1.71 -3.95 2.86; H33 -1.97 -3.89 3.94; H34 -1.26 -4.94 2.70; C35 -0.70 -2.85 2.54; H36 0.19 -2.94 3.19; H37 -0.32 -3.02 1.50; C38 -1.33 -1.50 2.65; H39 -0.82 -0.71 3.19; Ru(s) -0.63 1.21 -1.62; Ru(s) 0.71 -1.23 -1.61; Ru(s) -1.91 -1.06 -0.83; Ru(s) 1.32 2.29 -0.20; Ru(s) 2.64 -0.14 -0.18; Ru(s) -3.13 -3.25 -0.03; O(l) -2.77 3.03 0.26; O(l) -1.61 -6.76 1.32; O(l) 4.52 -3.67 1.27"}}, "notes": ["In RPBE the reactant lies above the free molecule at this structure, so barriers and rates from that state mean little there."], "doubts": ["Some of these results are doubtful; see the notes after them."], "notes_on_the_results": {"doubts": ["Ru(cymene)(chd)* has a ring that lies on the surface, and holds its Ru by only one carbon, so it's well on the way to splitting.", "In rev-vdW-DF2 1 of 9 starts of Ru(cymene)(chd)* didn't stay as they were. The lowest of those became Ru(chd)* + cymene*, 0.35 eV above the given state, which may be short-lived.", "On PET-MAD 12 of 56 starts of Ru(cymene)(chd)* broke up, so it may split where it reaches the slab, as most of those starts put it in a ready hole in the layer. Its state is only the lowest that stayed whole.", "Ru(cymene)(chd)* on the clean face has a ring that lies on the slab, and holds its Ru by only one carbon, so it's well on the way to splitting."]}, "run_times": ["a search for a fragment's layers with the learned potential PET-MAD (140 atoms): 4,876 s on 16 vCPUs (AMD EPYC).", "anneals by molecular dynamics, and relaxations with a learned potential, and not DFT (110 atoms): 48 s on one shared H100.", "relaxations with a learned potential, and not DFT (110 atoms): 1 s on one shared H100.", "rev-vdW-DF2 relaxation of a slab in our DFT code, 5 runs (110 atoms): 116 to 188 s each on 16 vCPUs (AMD EPYC, Intel Xeon).", "rev-vdW-DF2 single point on a slab in our DFT code, with a search for lower electronic states, 4 runs (110 to 149 atoms): 81 to 1,042 s each on 16 vCPUs (AMD EPYC).", "a search for a fragment's poses with the learned potential PET-MAD (139 atoms): 2,611 s on 16 vCPUs (AMD EPYC).", "a search for a step's saddles with the learned potential PET-MAD, 3 runs (139 to 149 atoms): 2,301 to 3,839 s each on 16 vCPUs (AMD EPYC, Intel Xeon).", "a search for a fragment's poses among spectators with the learned potential PET-MAD (149 atoms): 2,792 s on 16 vCPUs (AMD EPYC).", "rev-vdW-DF2 search for a saddle and its ends in our DFT code, with the learned potential PET-MAD choosing the steps, 2 runs (149 atoms): 2,997 to 6,999 s each on 16 vCPUs (Intel Xeon).", "r²SCAN+rVV10 single point on a slab in our DFT code, with a search for lower electronic states, 2 runs (110 to 149 atoms): 335 to 379 s each on 16 vCPUs (AMD EPYC).", "optB88-vdW single point on a slab in our DFT code, with a search for lower electronic states, 2 runs (110 to 149 atoms): 96 to 187 s each on 16 vCPUs (AMD EPYC, Intel Xeon).", "RPBE single point on a slab in our DFT code, with a search for lower electronic states, 2 runs (110 to 149 atoms): 61 to 68 s each on 16 vCPUs (AMD EPYC).", "rev-vdW-DF2 force constants of an adsorbate by finite differences in our DFT code, 7 runs (149 atoms): 1,184 to 4,387 s each on 16 vCPUs (AMD EPYC, Intel Xeon)."]}